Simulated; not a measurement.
{"formula": "CaAuIn", "space_group": "P-6m2", "property": "Mössbauer parameters", "of": {"nucleus": "197Au"}, "method": {"name": "r²SCAN", "program": "dft", "known_error": "Those of linear gold(I) were 11 to 38% too small, and those of square-planar gold(III) up to 1.9 mm/s off, most of all where the measured one is near zero."}, "notes": ["Spin–orbit coupling is left out, which can move the gradients at and beside Au and In. In our tests it moved some heavy elements' by next to nothing, and Bi's in Bi₂Se₃ by over half.", "The line was fitted to shifts from −1.47 to +2.45 mm/s, so one outside that range may be further off."], "values": {"sites": {"Au": {"isomer_shift_mm_per_s": null, "quadrupole_splitting_mm_per_s": 3.77, "Vzz_1e21_V_per_m2": 35.5, "asymmetry": 0, "Vzz_axis": "along c"}}}, "structure": {"cell": {"a": 4.785, "c": 3.666}, "sites": [["Ca", "1a", 0, 0, 0], ["Au", "1d", "1/3", "2/3", 0.5], ["In", "1f", "2/3", "1/3", 0.5]], "relaxed_in": "r²SCAN", "starting_structure": "a calculated one from the Alexandria database"}, "ground_state": {"method": "r²SCAN", "program": "dft", "energy_above_hull_meV_per_atom": 49, "magnetic_order": "none"}, "notes_on_the_results": {"notes": ["The parameters are for atoms at rest. Velocities are for the γ ray of 77.3 keV. The splitting has the sign of eQVzz, for the ground level's tabulated quadrupole moment Q of +547 mb (Stone, IAEA, INDC(NDS)-0833, 2021).", "At Au the isomer shift comes out as +4.33 mm/s.", "By Löwdin's projections in the DFT code, Au's d orbitals hold 9.67 electrons, and dxy + dx²−y² − (dxz + dyz)/2 − dz² is −0.08, with z along the axis of Vzz. These counts move charge from anions to cations, so they compare only between sites with like neighbours, and to about 0.03 electron. A positive imbalance makes Vzz more positive, but uneven p orbitals, which aren't counted, often outweigh it.", "The isomer shift is against a source in Pt, from the density at the nucleus by a straight line that is fitted to the measured shifts of 12 sites. It misses those by nearly a fifth of their range, so the shift isn't given as a value.", "The remaining notes are on the crystal's structure and ground state.", "The crystal lies 49 meV per atom above another structure of this formula, a measured one (COD 1510059) in space group Pnma."]}, "run_times": {"this_property": ["r²SCAN single point with electric field gradients (3 atoms, 16,399 k-points): 1.7 min on 4 vCPUs (Intel Xeon).", "r²SCAN single point with electric field gradients on a coarser k-mesh as a check (3 atoms, 6,358 k-points): 30 s on 4 vCPUs (Intel Xeon).", "r²SCAN single point (3 atoms, 3,528 k-points): 22 s on 4 vCPUs (Intel Xeon).", "Together these used 10 vCPU-minutes."]}}